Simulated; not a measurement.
{"formula": "Zn4InGaO7", "space_group": "P6_3/mmc", "property": "surface energy and band edges", "of": {"face": "(1 0 -1 1)", "terminations": ["O (out of ZnO3), with Ga (out of ZnGa) at 0.17 Å, O (out of InO2) at 0.34 Å, Zn (out of ZnGa) at 0.62 Å, ZnO2 (out of ZnO3) at 0.80 Å, O (out of ZnO) at 1.11 Å and Zn at 1.34 Å beneath it as cut", "O (out of ZnO), with Zn (out of ZnO) at 0.17 Å, O (out of ZnO3) at 0.44 Å, Ga (out of ZnGa) at 0.61 Å, InO (out of InO2) at 0.82 Å, Zn2O2 (out of Zn2GaO3) at 1.20 Å and ZnO at 1.54 Å beneath it as cut"]}, "method": {"name": "r²SCAN on a slab", "program": "dft"}, "notes": ["The cut isn't flat, but goes round some atoms.", "The cut breaks 8.3 Zn–O (1.99 Å), 3.7 In–O (2.18 Å) and 1.9 Ga–O (1.89 Å) bonds per nm², for the two new faces together.", "The slab's two sides differ, so its energy and stress are their means, and any pair of numbers is in the order of the terminations.", "The slab is bare and stoichiometric. A learned potential (PET-OMat) chose its cut.", "The remaining notes are on the crystal's structure and ground state.", "The gap of an oxide of Zn, Cd, In or tetravalent Sn in r²SCAN is often half the real one."], "caution": "Some of these results are doubtful; see the notes after them.", "values": {"mean_surface_energy_J_per_m2": null, "ionisation_energy_eV": null, "electron_affinity_eV": null}, "structure": {"cell": {"a": 3.279, "c": 32.833}, "sites": [["Zn", "4e", 0, 0, 0.1713], ["Zn", "4f", "1/3", "2/3", 0.0928], ["In", "2a", 0, 0, 0], ["Ga", "2c", "1/3", "2/3", 0.25], ["O", "2b", 0, 0, 0.25], ["O", "4e", 0, 0, 0.1114], ["O", "4f", "1/3", "2/3", 0.0331], ["O", "4f", "1/3", "2/3", 0.19]], "relaxed_in": "r²SCAN", "starting_structure": "a calculated one from the Materials Project", "slab": {"atoms": 156, "thickness_A": 17.0, "surface_cell": {"a": 3.28, "b": 33.0, "gamma": 87.2}}}, "ground_state": {"method": "r²SCAN", "program": "dft", "energy_above_hull_meV_per_atom": 13, "magnetic_order": "none"}, "notes_on_the_results": {"notes": ["As cut, the slab has an electric field inside, from a polar cut or from charge that passes between its sides, and it wasn't relaxed. Another termination of this face needn't have one. Such a field tilts a slab's levels, and makes its energy depend on its thickness. So its figures are unreliable, and none is given as a value."], "on_the_method": {"known_error": "None applies, since it gives no value."}}, "run_times": {"this_property": ["The learned potential PET-OMat, first guess at the structure, which DFT may not use (26 atoms): 7 s on 4 vCPUs (Intel Xeon).", "The learned potential PET-OMat, screening and relaxations of candidate slabs, 6 runs: from 10 s (at most 128 atoms) to 9.6 min (at most 200 atoms, 7 faces) on 16 vCPUs (AMD EPYC), summing to 19 min.", "r²SCAN relaxation in a fixed cell, 6 runs (cell with vacuum): from 28 s (52 atoms, 15 k-points, 5 steps) to 3.3 min (286 atoms, 3 k-points, 5 steps) on 16 vCPUs (AMD EPYC), summing to 9.2 min.", "r²SCAN single point, 17 runs: from 13 s (26 atoms, 578 k-points) to 13 min (156 atoms, 34 k-points, cell with vacuum) on 16 vCPUs (AMD EPYC), summing to 45 min.", "r²SCAN single point, 5 runs: from 10 s (26 atoms, 49 k-points) to 45 s (26 atoms, 108 k-points) on 4 vCPUs (AMD EPYC), summing to 2.4 min.", "r²SCAN single point with band energies, 3 runs (cell with vacuum): from 2.5 min (156 atoms, 9 k-points, bands at 16 k-points) to 6.5 min (286 atoms, 4 k-points, bands at 13 k-points) on 16 vCPUs (AMD EPYC), summing to 14 min.", "r²SCAN single point with band energies (26 atoms, 49 k-points, bands at 1 k-point): 11 s on 4 vCPUs (AMD EPYC).", "HSE06 single point (26 atoms, 49 k-points): 24 s on 16 vCPUs (AMD EPYC).", "HSE06 single point, 2 runs (cell with vacuum): 29 min (104 atoms, 5 k-points) and 5.8 h (182 atoms, 3 k-points) on 32 vCPUs.", "HSE06 single point (52 atoms, 12 k-points, cell with vacuum): 8.2 min on 16 vCPUs (AMD EPYC).", "Together these used 228 vCPU-hours.", "These runs were for 6 cuts of its faces together."]}}